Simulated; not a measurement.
{"formula": "Ba2Co(PO4)2", "space_group": "P2_1/c", "property": "infrared spectrum", "method": {"name": "r²SCAN+U (U = 2.3 eV on Co), from the harmonic vibrations at Γ and the Born charges, with those charges from Berry phases, and with the electronic permittivity in HSE06", "program": "dft", "known_error": "In our tests of r²SCAN on 200 measured infrared and Raman lines of 41 crystals, half of the frequencies were within 1.6% and nine in ten within 7%, soft ones worst, but no intensity was compared with a measurement; none of those tests was on a magnet."}, "notes": ["In our tests HSE06's electronic permittivity was 5% below the measured one in MnO, and 7 to 25% below PBEsol+U's in four oxides.", "By symmetry, the optical modes are 39Ag + 39Bg, seen in Raman spectra alone; and 38Au + 37Bu, seen in infrared spectra alone.", "Only a few kinds of bond are examined in naming a mode's motion, so it may also stretch others.", "The lines are at their harmonic, transverse frequencies, and a negative one is imaginary. Stability away from Γ wasn't calculated. Intensities are areas, averaged over directions and for a mole of the formula as it's written. A relative one has the largest as 100, and is null where symmetry forbids the line. Brackets give the direction of the field that is absorbed. Only the main shares of the kinetic energy are given.", "The remaining notes are on the crystal's structure and ground state.", "In our tests on oxides, the gap in r²SCAN with a U missed measured ones by 0.5 eV on average, and was about as often too wide as too narrow.", "r²SCAN+U can choose the wrong magnetic order, or give one to a crystal that really has none."], "caution": "Some of these results are doubtful; see the notes after them.", "values": {"infrared_active_lines": 75, "strongest_line_cm-1": 989, "its_intensity_km_per_mol": 1358, "total_intensity_km_per_mol": 8097, "highest_polar_longitudinal_frequency_cm-1": 1167, "lines": [{"frequency_cm-1": -4, "symmetry": "Bg", "relative_intensity": null, "raman_active": true, "kinetic_energy": "O 65%, Ba 23%"}, {"frequency_cm-1": 23, "symmetry": "Au (∥ b)", "relative_intensity": 0, "raman_active": false, "kinetic_energy": "O 58%, Ba 29%"}, {"frequency_cm-1": 34, "symmetry": "Bu (⊥ b)", "relative_intensity": 8, "raman_active": false, "kinetic_energy": "O 64%, Ba 31%"}, {"frequency_cm-1": 49, "symmetry": "Ag", "relative_intensity": null, "raman_active": true, "kinetic_energy": "Ba 84%"}, {"frequency_cm-1": 52, "symmetry": "Au (∥ b)", "relative_intensity": 0, "raman_active": false, "kinetic_energy": "Ba 59%, O 22%"}, {"frequency_cm-1": 55, "symmetry": "Bg", "relative_intensity": null, "raman_active": true, "kinetic_energy": "Ba 79%"}, {"frequency_cm-1": 56, "symmetry": "Bu (⊥ b)", "relative_intensity": 0, "raman_active": false, "kinetic_energy": "Ba 62%, O 23%"}, {"frequency_cm-1": 57, "symmetry": "Ag", "relative_intensity": null, "raman_active": true, "kinetic_energy": "Ba 62%, O 27%"}, {"frequency_cm-1": 65, "symmetry": "Au (∥ b)", "relative_intensity": 2, "raman_active": false, "kinetic_energy": "Ba 75%, O 16%"}, {"frequency_cm-1": 67, "symmetry": "Ag", "relative_intensity": null, "raman_active": true, "kinetic_energy": "Ba 56%, O 30%"}, {"frequency_cm-1": 68, "symmetry": "Bu (⊥ b)", "relative_intensity": 0, "raman_active": false, "kinetic_energy": "O 57%, Ba 27%"}, {"frequency_cm-1": 71, "symmetry": "Bg", "relative_intensity": null, "raman_active": true, "kinetic_energy": "Ba 81%"}, {"frequency_cm-1": 71, "symmetry": "Au (∥ b)", "relative_intensity": 0, "raman_active": false, "kinetic_energy": "Ba 80%"}, {"frequency_cm-1": 76, "symmetry": "Bg", "relative_intensity": null, "raman_active": true, "kinetic_energy": "Ba 86%"}, {"frequency_cm-1": 77, "symmetry": "Ag", "relative_intensity": null, "raman_active": true, "kinetic_energy": "Ba 66%, O 20%"}, {"frequency_cm-1": 82, "symmetry": "Bu (⊥ b)", "relative_intensity": 0, "raman_active": false, "kinetic_energy": "Ba 70%, O 19%"}, {"frequency_cm-1": 82, "symmetry": "Ag", "relative_intensity": null, "raman_active": true, "kinetic_energy": "Ba 50%, O 35%"}, {"frequency_cm-1": 86, "symmetry": "Au (∥ b)", "relative_intensity": 0, "raman_active": false, "kinetic_energy": "O 41%, Ba 35%, Co 16%"}, {"frequency_cm-1": 89, "symmetry": "Ag", "relative_intensity": null, "raman_active": true, "kinetic_energy": "Ba 70%"}, {"frequency_cm-1": 91, "symmetry": "Ag", "relative_intensity": null, "raman_active": true, "kinetic_energy": "O 43%, Ba 37%"}, {"frequency_cm-1": 92, "symmetry": "Bu (⊥ b)", "relative_intensity": 4, "raman_active": false, "kinetic_energy": "Ba 60%, O 25%"}, {"frequency_cm-1": 93, "symmetry": "Bg", "relative_intensity": null, "raman_active": true, "kinetic_energy": "Ba 61%, O 29%"}, {"frequency_cm-1": 96, "symmetry": "Au (∥ b)", "relative_intensity": 1, "raman_active": false, "kinetic_energy": "Ba 46%, O 38%"}, {"frequency_cm-1": 97, "symmetry": "Bg", "relative_intensity": null, "raman_active": true, "kinetic_energy": "Ba 79%"}, {"frequency_cm-1": 105, "symmetry": "Ag", "relative_intensity": null, "raman_active": true, "kinetic_energy": "Ba 73%, O 18%"}, {"frequency_cm-1": 106, "symmetry": "Au (∥ b)", "relative_intensity": 0, "raman_active": false, "kinetic_energy": "Ba 82%"}, {"frequency_cm-1": 107, "symmetry": "Bu (⊥ b)", "relative_intensity": 8, "raman_active": false, "kinetic_energy": "Ba 49%, O 33%"}, {"frequency_cm-1": 112, "symmetry": "Au (∥ b)", "relative_intensity": 2, "raman_active": false, "kinetic_energy": "Ba 59%, O 31%"}, {"frequency_cm-1": 116, "symmetry": "Bg", "relative_intensity": null, "raman_active": true, "kinetic_energy": "O 39%, Ba 30%, Co 26%"}, {"frequency_cm-1": 119, "symmetry": "Ag", "relative_intensity": null, "raman_active": true, "kinetic_energy": "O 55%, Ba 19%, P 15%"}, {"frequency_cm-1": 122, "symmetry": "Bg", "relative_intensity": null, "raman_active": true, "kinetic_energy": "O 42%, Ba 33%"}, {"frequency_cm-1": 125, "symmetry": "Bu (⊥ b)", "relative_intensity": 2, "raman_active": false, "kinetic_energy": "O 39%, Co 30%, Ba 26%"}, {"frequency_cm-1": 126, "symmetry": "Au (∥ b)", "relative_intensity": 3, "raman_active": false, "kinetic_energy": "O 60%, Co 17%"}, {"frequency_cm-1": 127, "symmetry": "Bg", "relative_intensity": null, "raman_active": true, "kinetic_energy": "O 58%, Ba 24%"}, {"frequency_cm-1": 136, "symmetry": "Bu (⊥ b)", "relative_intensity": 0, "raman_active": false, "kinetic_energy": "Ba 92%"}, {"frequency_cm-1": 137, "symmetry": "Ag", "relative_intensity": null, "raman_active": true, "kinetic_energy": "O 56%, Co 22%"}, {"frequency_cm-1": 142, "symmetry": "Au (∥ b)", "relative_intensity": 8, "raman_active": false, "kinetic_energy": "O 58%, Co 16%"}, {"frequency_cm-1": 145, "symmetry": "Bg", "relative_intensity": null, "raman_active": true, "kinetic_energy": "O 47%, Co 21%, Ba 19%"}, {"frequency_cm-1": 147, "symmetry": "Au (∥ b)", "relative_intensity": 0, "raman_active": false, "kinetic_energy": "O 54%, P 17%"}, {"frequency_cm-1": 153, "symmetry": "Bu (⊥ b)", "relative_intensity": 5, "raman_active": false, "kinetic_energy": "O 78%", "motion": "turns PO₄ groups"}, {"frequency_cm-1": 156, "symmetry": "Bg", "relative_intensity": null, "raman_active": true, "kinetic_energy": "Co 38%, O 35%, Ba 15%"}, {"frequency_cm-1": 156, "symmetry": "Bu (⊥ b)", "relative_intensity": 3, "raman_active": false, "kinetic_energy": "O 39%, Ba 32%, Co 17%"}, {"frequency_cm-1": 161, "symmetry": "Ag", "relative_intensity": null, "raman_active": true, "kinetic_energy": "O 54%, Co 26%"}, {"frequency_cm-1": 166, "symmetry": "Bg", "relative_intensity": null, "raman_active": true, "kinetic_energy": "O 57%, Co 22%"}, {"frequency_cm-1": 166, "symmetry": "Ag", "relative_intensity": null, "raman_active": true, "kinetic_energy": "O 46%, Ba 20%, Co 19%"}, {"frequency_cm-1": 172, "symmetry": "Ag", "relative_intensity": null, "raman_active": true, "kinetic_energy": "O 84%", "motion": "turns PO₄ groups"}, {"frequency_cm-1": 173, "symmetry": "Au (∥ b)", "relative_intensity": 1, "raman_active": false, "kinetic_energy": "O 68%, Co 18%", "motion": "turns PO₄ groups"}, {"frequency_cm-1": 176, "symmetry": "Bu (⊥ b)", "relative_intensity": 0, "raman_active": false, "kinetic_energy": "O 63%, Co 19%"}, {"frequency_cm-1": 179, "symmetry": "Bg", "relative_intensity": null, "raman_active": true, "kinetic_energy": "O 62%, Ba 20%"}, {"frequency_cm-1": 180, "symmetry": "Au (∥ b)", "relative_intensity": 0, "raman_active": false, "kinetic_energy": "O 61%, Co 26%"}, {"frequency_cm-1": 185, "symmetry": "Bu (⊥ b)", "relative_intensity": 0, "raman_active": false, "kinetic_energy": "O 57%, Co 25%"}, {"frequency_cm-1": 190, "symmetry": "Ag", "relative_intensity": null, "raman_active": true, "kinetic_energy": "O 76%"}, {"frequency_cm-1": 192, "symmetry": "Bg", "relative_intensity": null, "raman_active": true, "kinetic_energy": "O 67%, Co 19%"}, {"frequency_cm-1": 198, "symmetry": "Ag", "relative_intensity": null, "raman_active": true, "kinetic_energy": "O 56%, Co 28%"}, {"frequency_cm-1": 199, "symmetry": "Bg", "relative_intensity": null, "raman_active": true, "kinetic_energy": "O 70%"}, {"frequency_cm-1": 211, "symmetry": "Bu (⊥ b)", "relative_intensity": 1, "raman_active": false, "kinetic_energy": "O 73%, P 19%"}, {"frequency_cm-1": 214, "symmetry": "Au (∥ b)", "relative_intensity": 7, "raman_active": false, "kinetic_energy": "O 72%"}, {"frequency_cm-1": 214, "symmetry": "Ag", "relative_intensity": null, "raman_active": true, "kinetic_energy": "O 56%, Co 26%"}, {"frequency_cm-1": 216, "symmetry": "Bg", "relative_intensity": null, "raman_active": true, "kinetic_energy": "O 67%, P 15%"}, {"frequency_cm-1": 216, "symmetry": "Ag", "relative_intensity": null, "raman_active": true, "kinetic_energy": "O 79%, P 15%"}, {"frequency_cm-1": 218, "symmetry": "Bu (⊥ b)", "relative_intensity": 4, "raman_active": false, "kinetic_energy": "O 72%"}, {"frequency_cm-1": 219, "symmetry": "Au (∥ b)", "relative_intensity": 8, "raman_active": false, "kinetic_energy": "O 68%, P 15%"}, {"frequency_cm-1": 225, "symmetry": "Au (∥ b)", "relative_intensity": 0, "raman_active": false, "kinetic_energy": "O 83%", "motion": "turns PO₄ groups"}, {"frequency_cm-1": 226, "symmetry": "Bu (⊥ b)", "relative_intensity": 5, "raman_active": false, "kinetic_energy": "O 80%", "motion": "turns PO₄ groups"}, {"frequency_cm-1": 229, "symmetry": "Bg", "relative_intensity": null, "raman_active": true, "kinetic_energy": "O 75%"}, {"frequency_cm-1": 237, "symmetry": "Bu (⊥ b)", "relative_intensity": 4, "raman_active": false, "kinetic_energy": "O 62%, Co 29%"}, {"frequency_cm-1": 239, "symmetry": "Au (∥ b)", "relative_intensity": 0, "raman_active": false, "kinetic_energy": "O 78%"}, {"frequency_cm-1": 239, "symmetry": "Bg", "relative_intensity": null, "raman_active": true, "kinetic_energy": "O 62%, Co 22%"}, {"frequency_cm-1": 241, "symmetry": "Ag", "relative_intensity": null, "raman_active": true, "kinetic_energy": "O 54%, Co 35%"}, {"frequency_cm-1": 248, "symmetry": "Au (∥ b)", "relative_intensity": 5, "raman_active": false, "kinetic_energy": "O 60%, Co 33%"}, {"frequency_cm-1": 248, "symmetry": "Bu (⊥ b)", "relative_intensity": 18, "raman_active": false, "kinetic_energy": "O 54%, Co 37%"}, {"frequency_cm-1": 258, "symmetry": "Ag", "relative_intensity": null, "raman_active": true, "kinetic_energy": "O 64%, Co 19%, P 16%"}, {"frequency_cm-1": 258, "symmetry": "Bu (⊥ b)", "relative_intensity": 6, "raman_active": false, "kinetic_energy": "O 66%, Co 22%"}, {"frequency_cm-1": 270, "symmetry": "Ag", "relative_intensity": null, "raman_active": true, "kinetic_energy": "O 73%"}, {"frequency_cm-1": 271, "symmetry": "Bg", "relative_intensity": null, "raman_active": true, "kinetic_energy": "O 78%", "motion": "turns PO₄ groups"}, {"frequency_cm-1": 275, "symmetry": "Au (∥ b)", "relative_intensity": 0, "raman_active": false, "kinetic_energy": "O 43%, Co 34%, P 19%"}, {"frequency_cm-1": 277, "symmetry": "Bg", "relative_intensity": null, "raman_active": true, "kinetic_energy": "O 52%, Co 31%, P 15%"}, {"frequency_cm-1": 279, "symmetry": "Ag", "relative_intensity": null, "raman_active": true, "kinetic_energy": "O 56%, Co 29%"}, {"frequency_cm-1": 281, "symmetry": "Bg", "relative_intensity": null, "raman_active": true, "kinetic_energy": "O 48%, Co 30%, P 18%"}, {"frequency_cm-1": 285, "symmetry": "Bu (⊥ b)", "relative_intensity": 14, "raman_active": false, "kinetic_energy": "O 53%, Co 32%"}, {"frequency_cm-1": 285, "symmetry": "Au (∥ b)", "relative_intensity": 0, "raman_active": false, "kinetic_energy": "O 52%, Co 33%", "motion": "stretches Co–O"}, {"frequency_cm-1": 406, "symmetry": "Ag", "relative_intensity": null, "raman_active": true, "kinetic_energy": "O 97%", "motion": "bends PO₄ groups"}, {"frequency_cm-1": 409, "symmetry": "Au (∥ b)", "relative_intensity": 0, "raman_active": false, "kinetic_energy": "O 98%", "motion": "bends PO₄ groups"}, {"frequency_cm-1": 410, "symmetry": "Bu (⊥ b)", "relative_intensity": 0, "raman_active": false, "kinetic_energy": "O 98%", "motion": "bends PO₄ groups"}, {"frequency_cm-1": 414, "symmetry": "Bg", "relative_intensity": null, "raman_active": true, "kinetic_energy": "O 99%", "motion": "bends PO₄ groups"}, {"frequency_cm-1": 418, "symmetry": "Ag", "relative_intensity": null, "raman_active": true, "kinetic_energy": "O 98%", "motion": "bends PO₄ groups"}, {"frequency_cm-1": 419, "symmetry": "Au (∥ b)", "relative_intensity": 0, "raman_active": false, "kinetic_energy": "O 98%", "motion": "bends PO₄ groups"}, {"frequency_cm-1": 420, "symmetry": "Bg", "relative_intensity": null, "raman_active": true, "kinetic_energy": "O 96%", "motion": "bends PO₄ groups"}, {"frequency_cm-1": 422, "symmetry": "Au (∥ b)", "relative_intensity": 0, "raman_active": false, "kinetic_energy": "O 97%", "motion": "bends PO₄ groups"}, {"frequency_cm-1": 422, "symmetry": "Ag", "relative_intensity": null, "raman_active": true, "kinetic_energy": "O 98%", "motion": "bends PO₄ groups"}, {"frequency_cm-1": 426, "symmetry": "Bu (⊥ b)", "relative_intensity": 0, "raman_active": false, "kinetic_energy": "O 97%", "motion": "bends PO₄ groups"}, {"frequency_cm-1": 431, "symmetry": "Bu (⊥ b)", "relative_intensity": 0, "raman_active": false, "kinetic_energy": "O 96%", "motion": "bends PO₄ groups"}, {"frequency_cm-1": 431, "symmetry": "Bg", "relative_intensity": null, "raman_active": true, "kinetic_energy": "O 95%", "motion": "bends PO₄ groups"}, {"frequency_cm-1": 447, "symmetry": "Ag", "relative_intensity": null, "raman_active": true, "kinetic_energy": "O 99%", "motion": "bends PO₄ groups"}, {"frequency_cm-1": 451, "symmetry": "Bg", "relative_intensity": null, "raman_active": true, "kinetic_energy": "O 98%", "motion": "bends PO₄ groups"}, {"frequency_cm-1": 463, "symmetry": "Au (∥ b)", "relative_intensity": 0, "raman_active": false, "kinetic_energy": "O 97%", "motion": "bends PO₄ groups"}, {"frequency_cm-1": 466, "symmetry": "Bu (⊥ b)", "relative_intensity": 0, "raman_active": false, "kinetic_energy": "O 97%", "motion": "bends PO₄ groups"}, {"frequency_cm-1": 545, "symmetry": "Bu (⊥ b)", "relative_intensity": 20, "raman_active": false, "kinetic_energy": "O 76%, P 24%", "motion": "bends PO₄ groups"}, {"frequency_cm-1": 549, "symmetry": "Au (∥ b)", "relative_intensity": 2, "raman_active": false, "kinetic_energy": "O 78%, P 22%", "motion": "bends PO₄ groups"}, {"frequency_cm-1": 550, "symmetry": "Ag", "relative_intensity": null, "raman_active": true, "kinetic_energy": "O 75%, P 24%", "motion": "bends PO₄ groups"}, {"frequency_cm-1": 551, "symmetry": "Au (∥ b)", "relative_intensity": 4, "raman_active": false, "kinetic_energy": "O 76%, P 24%", "motion": "bends PO₄ groups"}, {"frequency_cm-1": 556, "symmetry": "Ag", "relative_intensity": null, "raman_active": true, "kinetic_energy": "O 77%, P 22%", "motion": "bends PO₄ groups"}, {"frequency_cm-1": 557, "symmetry": "Bg", "relative_intensity": null, "raman_active": true, "kinetic_energy": "O 79%, P 21%", "motion": "bends PO₄ groups"}, {"frequency_cm-1": 559, "symmetry": "Bu (⊥ b)", "relative_intensity": 7, "raman_active": false, "kinetic_energy": "O 77%, P 22%", "motion": "bends PO₄ groups"}, {"frequency_cm-1": 561, "symmetry": "Bg", "relative_intensity": null, "raman_active": true, "kinetic_energy": "O 76%, P 24%", "motion": "bends PO₄ groups"}, {"frequency_cm-1": 563, "symmetry": "Ag", "relative_intensity": null, "raman_active": true, "kinetic_energy": "O 76%, P 24%", "motion": "bends PO₄ groups"}, {"frequency_cm-1": 563, "symmetry": "Au (∥ b)", "relative_intensity": 9, "raman_active": false, "kinetic_energy": "O 74%, P 26%", "motion": "bends PO₄ groups"}, {"frequency_cm-1": 563, "symmetry": "Bu (⊥ b)", "relative_intensity": 1, "raman_active": false, "kinetic_energy": "O 72%, P 27%", "motion": "bends PO₄ groups"}, {"frequency_cm-1": 567, "symmetry": "Bg", "relative_intensity": null, "raman_active": true, "kinetic_energy": "O 77%, P 22%", "motion": "bends PO₄ groups"}, {"frequency_cm-1": 570, "symmetry": "Bu (⊥ b)", "relative_intensity": 12, "raman_active": false, "kinetic_energy": "O 74%, P 26%", "motion": "bends PO₄ groups"}, {"frequency_cm-1": 572, "symmetry": "Au (∥ b)", "relative_intensity": 4, "raman_active": false, "kinetic_energy": "O 76%, P 23%", "motion": "bends PO₄ groups"}, {"frequency_cm-1": 575, "symmetry": "Bg", "relative_intensity": null, "raman_active": true, "kinetic_energy": "O 79%, P 21%", "motion": "bends PO₄ groups"}, {"frequency_cm-1": 577, "symmetry": "Ag", "relative_intensity": null, "raman_active": true, "kinetic_energy": "O 75%, P 24%", "motion": "bends PO₄ groups"}, {"frequency_cm-1": 577, "symmetry": "Bu (⊥ b)", "relative_intensity": 5, "raman_active": false, "kinetic_energy": "O 77%, P 23%", "motion": "bends PO₄ groups"}, {"frequency_cm-1": 581, "symmetry": "Au (∥ b)", "relative_intensity": 0, "raman_active": false, "kinetic_energy": "O 75%, P 24%", "motion": "bends PO₄ groups"}, {"frequency_cm-1": 582, "symmetry": "Bu (⊥ b)", "relative_intensity": 8, "raman_active": false, "kinetic_energy": "O 81%, P 17%", "motion": "bends PO₄ groups"}, {"frequency_cm-1": 584, "symmetry": "Ag", "relative_intensity": null, "raman_active": true, "kinetic_energy": "O 75%, P 24%", "motion": "bends PO₄ groups"}, {"frequency_cm-1": 584, "symmetry": "Bg", "relative_intensity": null, "raman_active": true, "kinetic_energy": "O 76%, P 22%", "motion": "bends PO₄ groups"}, {"frequency_cm-1": 595, "symmetry": "Au (∥ b)", "relative_intensity": 1, "raman_active": false, "kinetic_energy": "O 82%, P 17%", "motion": "bends PO₄ groups"}, {"frequency_cm-1": 601, "symmetry": "Ag", "relative_intensity": null, "raman_active": true, "kinetic_energy": "O 81%, P 17%", "motion": "bends PO₄ groups"}, {"frequency_cm-1": 601, "symmetry": "Bg", "relative_intensity": null, "raman_active": true, "kinetic_energy": "O 81%, P 18%", "motion": "bends PO₄ groups"}, {"frequency_cm-1": 933, "symmetry": "Bu (⊥ b)", "relative_intensity": 6, "raman_active": false, "kinetic_energy": "O 96%", "motion": "stretches P–O symmetrically"}, {"frequency_cm-1": 934, "symmetry": "Au (∥ b)", "relative_intensity": 0, "raman_active": false, "kinetic_energy": "O 96%", "motion": "stretches P–O symmetrically"}, {"frequency_cm-1": 935, "symmetry": "Bg", "relative_intensity": null, "raman_active": true, "kinetic_energy": "O 98%", "motion": "stretches P–O symmetrically"}, {"frequency_cm-1": 936, "symmetry": "Bu (⊥ b)", "relative_intensity": 0, "raman_active": false, "kinetic_energy": "O 98%", "motion": "stretches P–O symmetrically"}, {"frequency_cm-1": 937, "symmetry": "Ag", "relative_intensity": null, "raman_active": true, "kinetic_energy": "O 96%", "motion": "stretches P–O symmetrically"}, {"frequency_cm-1": 938, "symmetry": "Au (∥ b)", "relative_intensity": 5, "raman_active": false, "kinetic_energy": "O 97%", "motion": "stretches P–O symmetrically"}, {"frequency_cm-1": 939, "symmetry": "Ag", "relative_intensity": null, "raman_active": true, "kinetic_energy": "O 95%", "motion": "stretches P–O symmetrically"}, {"frequency_cm-1": 939, "symmetry": "Bg", "relative_intensity": null, "raman_active": true, "kinetic_energy": "O 96%", "motion": "stretches P–O symmetrically"}, {"frequency_cm-1": 964, "symmetry": "Ag", "relative_intensity": null, "raman_active": true, "kinetic_energy": "O 60%, P 40%", "motion": "stretches P–O antisymmetrically"}, {"frequency_cm-1": 965, "symmetry": "Au (∥ b)", "relative_intensity": 92, "raman_active": false, "kinetic_energy": "O 59%, P 41%", "motion": "stretches P–O antisymmetrically"}, {"frequency_cm-1": 988, "symmetry": "Bu (⊥ b)", "relative_intensity": 26, "raman_active": false, "kinetic_energy": "O 57%, P 43%", "motion": "stretches P–O antisymmetrically"}, {"frequency_cm-1": 989, "symmetry": "Bu (⊥ b)", "relative_intensity": 100, "raman_active": false, "kinetic_energy": "O 59%, P 41%", "motion": "stretches P–O antisymmetrically"}, {"frequency_cm-1": 991, "symmetry": "Bg", "relative_intensity": null, "raman_active": true, "kinetic_energy": "O 59%, P 41%", "motion": "stretches P–O antisymmetrically"}, {"frequency_cm-1": 992, "symmetry": "Au (∥ b)", "relative_intensity": 0, "raman_active": false, "kinetic_energy": "O 59%, P 41%", "motion": "stretches P–O antisymmetrically"}, {"frequency_cm-1": 992, "symmetry": "Ag", "relative_intensity": null, "raman_active": true, "kinetic_energy": "O 58%, P 41%", "motion": "stretches P–O antisymmetrically"}, {"frequency_cm-1": 997, "symmetry": "Bg", "relative_intensity": null, "raman_active": true, "kinetic_energy": "O 58%, P 42%", "motion": "stretches P–O antisymmetrically"}, {"frequency_cm-1": 1005, "symmetry": "Bu (⊥ b)", "relative_intensity": 46, "raman_active": false, "kinetic_energy": "O 59%, P 41%", "motion": "stretches P–O antisymmetrically"}, {"frequency_cm-1": 1007, "symmetry": "Ag", "relative_intensity": null, "raman_active": true, "kinetic_energy": "O 58%, P 42%", "motion": "stretches P–O antisymmetrically"}, {"frequency_cm-1": 1009, "symmetry": "Bg", "relative_intensity": null, "raman_active": true, "kinetic_energy": "O 57%, P 43%", "motion": "stretches P–O antisymmetrically"}, {"frequency_cm-1": 1014, "symmetry": "Au (∥ b)", "relative_intensity": 15, "raman_active": false, "kinetic_energy": "O 57%, P 43%", "motion": "stretches P–O antisymmetrically"}, {"frequency_cm-1": 1015, "symmetry": "Bu (⊥ b)", "relative_intensity": 39, "raman_active": false, "kinetic_energy": "O 56%, P 44%", "motion": "stretches P–O antisymmetrically"}, {"frequency_cm-1": 1017, "symmetry": "Au (∥ b)", "relative_intensity": 8, "raman_active": false, "kinetic_energy": "O 57%, P 43%", "motion": "stretches P–O antisymmetrically"}, {"frequency_cm-1": 1018, "symmetry": "Ag", "relative_intensity": null, "raman_active": true, "kinetic_energy": "O 57%, P 43%", "motion": "stretches P–O antisymmetrically"}, {"frequency_cm-1": 1026, "symmetry": "Au (∥ b)", "relative_intensity": 7, "raman_active": false, "kinetic_energy": "O 57%, P 43%", "motion": "stretches P–O antisymmetrically"}, {"frequency_cm-1": 1038, "symmetry": "Bg", "relative_intensity": null, "raman_active": true, "kinetic_energy": "O 57%, P 43%", "motion": "stretches P–O antisymmetrically"}, {"frequency_cm-1": 1041, "symmetry": "Ag", "relative_intensity": null, "raman_active": true, "kinetic_energy": "O 57%, P 43%", "motion": "stretches P–O antisymmetrically"}, {"frequency_cm-1": 1043, "symmetry": "Bu (⊥ b)", "relative_intensity": 17, "raman_active": false, "kinetic_energy": "O 57%, P 42%", "motion": "stretches P–O antisymmetrically"}, {"frequency_cm-1": 1060, "symmetry": "Bg", "relative_intensity": null, "raman_active": true, "kinetic_energy": "O 58%, P 42%", "motion": "stretches P–O antisymmetrically"}, {"frequency_cm-1": 1099, "symmetry": "Ag", "relative_intensity": null, "raman_active": true, "kinetic_energy": "O 57%, P 42%", "motion": "stretches P–O antisymmetrically"}, {"frequency_cm-1": 1103, "symmetry": "Bg", "relative_intensity": null, "raman_active": true, "kinetic_energy": "O 58%, P 42%", "motion": "stretches P–O antisymmetrically"}, {"frequency_cm-1": 1133, "symmetry": "Bu (⊥ b)", "relative_intensity": 34, "raman_active": false, "kinetic_energy": "O 60%, P 40%", "motion": "stretches P–O antisymmetrically"}, {"frequency_cm-1": 1164, "symmetry": "Au (∥ b)", "relative_intensity": 0, "raman_active": false, "kinetic_energy": "O 59%, P 41%", "motion": "stretches P–O antisymmetrically"}]}, "structure": {"cell": {"a": 5.304, "b": 8.902, "c": 16.972, "beta": 107.28}, "sites": [["Ba", "4e", 0.0254, 0.1559, 0.2697], ["Ba", "4e", 0.1877, 0.7024, 0.9808], ["Co", "4e", 0.4062, 0.0139, 0.1354], ["P", "4e", 0.1861, 0.0918, 0.9229], ["P", "4e", 0.4187, 0.1106, 0.666], ["O", "4e", 0.1028, 0.6373, 0.6242], ["O", "4e", 0.2229, 0.0963, 0.0151], ["O", "4e", 0.2405, 0.5643, 0.391], ["O", "4e", 0.2452, 0.0307, 0.5879], ["O", "4e", 0.2896, 0.6133, 0.8332], ["O", "4e", 0.3122, 0.2275, 0.1688], ["O", "4e", 0.375, 0.202, 0.8987], ["O", "4e", 0.3913, 0.0266, 0.743]], "relaxed_in": "r²SCAN+U (U = 2.3 eV on Co)", "starting_structure": "a measured one from the Crystallography Open Database"}, "ground_state": {"method": "r²SCAN+U", "program": "dft", "energy_above_hull_meV_per_atom": 11, "magnetic_order": "antiferromagnetic"}, "notes_on_the_results": {"notes": ["The second strongest line, at 965 cm⁻¹, is 92% as strong as the strongest, so a small error could make them change places.", "The Born charges, as means over directions and each element's atoms, are 2.71 for Ba, 2.29 for Co, 3.40 for P and −1.82 for O. A line's dipole needn't follow from the mean Born charges, since their principal values run from −2.98 to −1.07 for O.", "The polar mode at 34 cm⁻¹ is so soft that a small error in the forces would move it far.", "The lowest vibration at Γ, at 4i cm⁻¹, is too near zero to tell whether the crystal would distort."]}, "run_times": {"this_property": ["r²SCAN+U finite-difference Γ-point phonons with their ground state (104 atoms, 9 k-points, spin-polarised): 1.8 h on 16 vCPUs (AMD EPYC).", "r²SCAN+U single point with Berry-phase polarisation, 79 runs (104 atoms, 18 k-points, spin-polarised): 52 s to 5.5 min each on 16 vCPUs (AMD EPYC), summing to 5.3 h.", "HSE06 single point (104 atoms, 4 k-points, spin-polarised): 2.1 h on 32 vCPUs (AMD EPYC).", "HSE06 DFPT permittivity and Born charges with their ground state (104 atoms, 4 k-points, further k-points of its own for the field's response, spin-polarised): 41 min on 32 vCPUs (AMD EPYC).", "Together these used 201 vCPU-hours."]}}